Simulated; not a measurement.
{"film": "Ru", "face": "Ru(0001)", "precursor": "Ru(EtCp)2", "co_reactants": ["NH3"], "abbreviations": {"EtCpH": "1-ethylcyclopentadiene, C7H10", "EtCp": "ethylcyclopentadienyl, C7H9"}, "about": "A calculated cycle of thermal atomic layer deposition (ALD), in growth on one face of the film itself, so it says nothing of nucleation on another material. Its values are calculated, and use a measurement only where they say so. The precursor and the process may never have been tried, and volatility wasn't calculated. * marks an adsorbed species, (g) a gas and (s) a solid. Formulas show which atoms are joined, and no multiple bonds.", "caveat": "In rev-vdW-DF2's tests of this slab with Cl, CO and an adatom, a finer k-mesh than the energies' moved an energy of adsorption by up to 0.01 eV (0.5%), a wider cell (where the site was the same) by 0.01 eV (0.6%), and more held layers by 0.07 eV (3.3%), where the percentages are of those energies' mean size.", "series": ["Thermal ALD on Ru(0001) with NH3, in which the metal's precursor changes", "Thermal ALD on Ru(0001) from Ru(EtCp)2, in which the co-reactant changes", "Thermal ALD from Ru(EtCp)2 and NH3, in which the film or its face changes"], "conditions": "Ru(EtCp)2 at 10 Pa for 2 s, then NH3 at 100 Pa for 10 s, each followed by 5 s in vacuum.", "method": {"slab": "The slab was cut from the crystal at rev-vdW-DF2's lattice (a = 2.711, c = 4.276 Å), and is 6.4 Å thick, with its lowest 50% of atoms held.", "dft": "Plane-wave PAW DFT in our DFT code. Each adsorbed fragment and each step was calculated alone on a slab about 11 to 14 Å wide. Learned potentials proposed poses and paths, and rev-vdW-DF2 gave the structures and the adsorbates' harmonic vibrations. r²SCAN+rVV10, optB88-vdW and RPBE are single points on those. optB88-vdW is close kin to rev-vdW-DF2, so their agreement shows little. RPBE has no dispersion, and can leave a molecule unbound on those structures, which acts as a false barrier to its landing, so its kinetics means little for bulky precursors.", "network": "The steps were listed by rule: the loss of each ligand, the scissions of small fragments, chosen transfers of H and of ligands, and the ways to volatile products. A step outside that list may be faster. A metal complex or silane that any of our cycles doses is taken only in the pose in which it lands, even where a step makes it on the face. Some have a form that is lower by 0.2 to about 2 eV, so such a step can be far too slow. A larger ligand breaks down only by the one or two routes that a rough search with the learned potential PET-MAD found easiest, and takes H in one order. That choice matters: for one Ru precursor, adding other cycles' carbon fragments cut the growth 7 to 600 times, and the precursor's own deposition thousands of times.", "rates": "Harmonic transition-state theory, on the adsorbates' own modes less a saddle's lowest, with those under 50 cm⁻¹ raised to that, and ideal gases with their full entropy. There's no tunnelling, and equivalent paths count once. Diffusion and a molecule's landing in its adsorbed state are assumed to have no barrier. An atom joins or leaves a solid, with no barrier, as a bare adatom. On a flat face a lone one usually lies well above the solid, so the last ligand may leave more easily at a real step or island. A metal atom can also do so with one of the face's O, as at a kink, and in a further run with one halogen. Either can give etching, which may or may not be real. Where DFT's layers of a compound film's own elements, or of Al or Zn, gather into islands, atoms also pass straight between those and the solids, which can speed etching as well as growth, though a step's values are a lone adatom's. Other atoms first have to leave theirs.", "simulation": "Our own mean-field rate equations, with 15 sites a nm² and nothing fitted to measurements, ran from the clean face for up to 100 cycles. Residues can go on building up for thousands, so even a growth that isn't marked as still changing may later fall, or stop. By-products never return, one with a metal, Si or B but no C or H leaves no faster than its vapour pressure in that functional allows (where it isn't also a reactant, and the calculated solids and 100 Pa of O2 can make it up; RPBE's is often many powers of ten above the others', and can give false etching), and the face keeps its structure. In a cycle, residues stay on top and block the face, and a solid that their chemical potentials favour is only noted. The precursor was also run by itself, on the steps that all its cycles on this face share, and once more with its metal's carbides, nitrides, oxides and phosphides free to grow and one atomic layer of the film within reach. Any carbon of its own can also become graphite, with no barrier, in a third such run, and in no other. In those three its own O, and its N except on a nitride, are crowded as its other fragments are. No other solid has a surface of its own, so the model can miss the growth of an oxide that ends a real window. The cycles ended sooner only where they repeated exactly, or were very slow to integrate. Any others are marked as still changing if their deposit varied by over 5% plus 0.005 atoms a nm² in the last 30, unless they swing. A swing's mean can depend on the time steps. Bare foreign adatoms that are under 1e-20 a site name no solid, unless the face also holds islands of them, or bare carbon chains.", "crowding": "A fragment's binding weakens as in DFT's layers of it, or of one with the same two or more atoms other than H, and steeply beyond the densest, which a small cell can make too sharp for a large ligand. Any other, and NH3, is raised by the layer's spreading pressure times its van der Waals footprint, and if it's volatile by at most its binding. Any attraction in DFT's layers is left out, unless single atoms gather into islands. A gas with a calculated vapour pressure counts as volatile above 1e-4 Pa, a sharp switch that can itself start or stop the growth. Only this cycle's own layers lend their curves, so another cycle on this face may crowd the same fragment differently. A molecule that may lie on top of the layer takes almost no room, so one that evaporates slowly can pile up past a layer. A metal complex's saddle is raised as its reactants are, and any other by the mean of its two sides. There are no hydrogen bonds between unlike species, so NH3 and H2O are hindered too much. In 5678 of our rev-vdW-DF2 calculations of a fragment or a saddle in a layer of another, made after this rule was chosen, the mean rise was 0.52 eV, and 0.80 eV by this rule, whose mean error was 0.50 eV (77% of the rises' mean size). 40% of those layers were of O, CO, Cl or F, and 75% on pure metals. A full layer can jam, since a step's products need their whole size in it, which can give a false lack of growth. Growth can be very sensitive to those sizes: making one residue 7% smaller cut one cycle's a hundredfold, and giving fragments that differ only in H their own sizes, in place of one, moved some onsets by over 200 K, in several functionals alike. The model also assumes that H crowds only H, that bare metal atoms crowd only each other, that a co-reactant's own O, N, halogen, Si, B, Al or Zn species crowd only each other (but for O beside a halide or oxide precursor), and that all the rest crowd each other. In DFT's layers those groups do crowd each other. The assumption stands in for a real layer's defects and for reactions on top of it, so the groups' amounts can add up to more than a real face holds. One further run has a single group. Where a layer was calculated in two cells, and its lone fragment binds more strongly in the wider one than in the narrower, that gain is left out, as is any smaller repulsion."}, "checks_against_measurements": ["This model missed our pass mark against published processes (70% of each outcome right, and temperatures within 50 K, better than guessing their median and 75% in order). So did an earlier version, whose cases guided its changes. It ran at its own doses, on flat faces, and is fitted to no case, but wasn't built blind to any. Growth counted, self-limited or not, at any temperature that the paper tried, unless one foreign solid stayed favoured. The figures are rev-vdW-DF2's. Its new cases are too few for a pass. Of 6 processes that grew the metal, it grew it in 3, but all of those are just old cases with one more dose. In 6 that grew an oxide or a nitride, it grew no metal, but nothing else either. For 7 precursors, its temperatures of decomposition were a mean 219 K from the published ones (42% of the absolute temperature; +162 K with its sign), or 120 K (23%; +40 K) if their carbon can become graphite, against 85 K for guessing their median. Many of the published ones are only upper bounds, and one is disputed. On the old cases, which are no test of the changes, it grew the metal in 19 of the 24 that did (RPBE in 4, and rev-vdW-DF2 in 2 if every adsorbate crowds every other), and wrongly in 3 of the 11 that didn't. It was off by 78 K (16%; +58 K) in 18 lowest reported temperatures of growth, against 47 K for guessing, and by 267 K (50%; +255 K) in 8 of decomposition, or 126 K (24%; +37 K) with graphite, against 86 K. Temperatures outside 50 to 650 °C count as those ends, and without graphite 9 of the 15 precursors didn't decompose below 650 °C. Most of the processes that grew the metal burn the ligands of Ru, Rh or Ir, and none confirms the model's growth from a chloride, or of a silicide or an aluminide.", "Against the tabulated enthalpies of 26 whole reactions of 12 precursors (halides, carbonyls and RuO₄), for each molecule of precursor, the mean absolute error was 1.57 eV (47% of the mean size) in rev-vdW-DF2, 1.59 (47%) in r²SCAN+rVV10, 1.94 (57%) in optB88-vdW and 1.76 (52%) in RPBE. Every one was too far uphill in every method, so the methods' spread doesn't show this error. VASP repeated three of them in all but RPBE, and was a further 0.05 to 0.36 eV uphill (2% to 13% of the error). In rev-vdW-DF2, 93 differences between them of over 0.3 eV (5.1 on average) were 15% off, and 95% had the right sign. So rev-vdW-DF2 missed our pass mark (0.5 eV and 15%). For 3 that burn two precursors' ligands, the mean absolute error was 5.53 eV (8.9% of the mean size) in rev-vdW-DF2, 4.46 (7.1%) in r²SCAN+rVV10, 5.67 (9.1%) in optB88-vdW and 4.88 (7.8%) in RPBE. So rev-vdW-DF2 missed our pass mark (the same).", "Against 15 barriers of small molecules on Ru, Rh, Ir and NiAl, derived from measurements (three are those of functionals that match molecular beams, one of them RPBE), the mean absolute error was 0.41 eV (46% of the mean size) in rev-vdW-DF2, 0.50 (55%) in r²SCAN+rVV10, 0.35 (39%) in optB88-vdW and 0.16 (18%) in RPBE. On average rev-vdW-DF2 put the 7 from the gas 0.56 eV (77%) too low, the 5 splittings on the surface 0.29 eV (31%) too low and the 3 recombinations 0.28 eV (22%) too high. In rev-vdW-DF2, 29 differences between them of over 0.2 eV (0.87 on average) were 58% off, and 86% had the right sign. So rev-vdW-DF2 missed our pass mark (0.2 eV and 25%, with differences under 50% off and 85% right in sign). RPBE met it. Trends between faces are barely tested. No measured case had a halogen, a precursor or a large ligand, or was on Mo or a silicide.", "Against 9 binding energies of H, O and small molecules on Ru, Rh and Ir, derived from measurements, the mean absolute error was 0.33 eV (29% of the mean size) in rev-vdW-DF2, 0.49 (43%) in r²SCAN+rVV10, 0.33 (29%) in optB88-vdW and 0.29 (25%) in RPBE. In rev-vdW-DF2, all of them were too strong. RPBE's error is mostly that of NH₃ and two alkanes, which it binds too weakly or not at all. In rev-vdW-DF2, 7 differences between them of over 0.2 eV (0.61 on average) were 25% off, and 100% had the right sign. So rev-vdW-DF2 missed our pass mark (0.2 eV and 25%, with differences under 50% off and 85% right in sign). Trends between faces are barely tested. No measured case had a halogen, a precursor or a large ligand, or was on Mo or a compound."], "this_network": {"fragments": 65, "steps": {"with a saddle": 86, "with an estimated top": 1}, "layers": 12}, "how_steps_are_given": "Each functional's list is the reaction energy and the barrier (electronic, in eV), and log10 of the rate constant per second at 200, 300 and 400 °C. All are for the bare face, and count from reactants that lie apart, so crowding changes them. A rate is the constant times each reactant's coverage, and a landing's is for one site at its dose's pressure. The bonds and the prefactor are rev-vdW-DF2's, and the prefactor goes with the electronic barrier at 300 °C. The lists of fastest steps rank only scissions, chosen transfers and desorption, and not additions or most other reverse steps, which may be faster.", "cycle": {"simulation": "rev-vdW-DF2's at 400 °C", "outcome": "self-limited growth, with solid C favoured", "its last cycle's balance for each Ru atom, to two figures, without traces but with side reactions, which an endless supply of gas can make huge": "Ru(EtCp)2(g) + 14 NH3(g) → Ru(s) + 14 HCN(g) + 23 H2(g) + 0.047 N2(g)", "route": "One closed route along that cycle's net flows, for one unit of Ru. Others run beside it, so its net reaction needn't be the balance.", "net": {"reaction": "Ru(EtCp)2(g) + 14 NH3(g) → Ru(s) + 14 HCN(g) + 23 H2(g)", "electronic energy, and free energy at 200, 300 and 400 °C with each gas at 1 bar, in eV": {"rev-vdW-DF2": [30.83, 11.3, 8.34, 5.32], "r²SCAN+rVV10": [34.35, 14.82, 11.86, 8.84], "optB88-vdW": [29.25, 9.71, 6.76, 3.74], "RPBE": [28.82, 9.28, 6.33, 3.31]}, "agreement": "The functionals agree on the sign at 300 °C, where they differ by up to 5.53 eV, or 66% of its mean size.", "by_other_methods": {"about": "Enthalpy at 298 K, partly from measurement. The gases and the solid's free atoms are in each method, in Gaussians, with rev-vdW-DF2's vibrations. The atoms condense by their elements' measured enthalpies of sublimation (CRC Handbook, 2000), and a compound forms from its elements in rev-vdW-DF2. It has no spin–orbit coupling, whose lowering of a heavy atom would put deposition further downhill. No rate or simulation uses it. Against the tabulated enthalpies of 12 reductions of gaseous halides and oxides by H₂, the mean absolute error was 0.46 eV (20% of the mean size) in ωB97M-V, 0.55 (23%) in ωB97M(2) and 0.35 (15%) in CCSD(T). So ωB97M-V missed our pass mark (0.5 eV and 15%). On the 26 reactions by which the slabs' methods were checked, the mean absolute error was 0.72 eV (21% of the mean size) in ωB97M-V, 0.85 (25%) in ωB97M(2) and 0.32 (9.4%) in CCSD(T). On the 3 that burn ligands, the mean absolute error was 1.68 eV (2.7% of the mean size) in ωB97M-V, 1.68 (2.7%) in ωB97M(2) and 0.32 (2.1%) in CCSD(T) (on the 1 that gave a value). No scored case had Rh or Ir.", "enthalpy_at_25_°C_eV": {"CCSD(T)": 24.71, "ωB97M-V": 26.39, "ωB97M(2)": 25.86}}}, "doses": [{"dose": "Ru(EtCp)2", "sum": "Ru(EtCp)2(g) → Ru(s) + 2 CCHCHC* + 2 CCHC* + 6 H2(g)", "steps": [{"step": "Ru(EtCp)2(g) → Ru(EtCp)2*", "rev-vdW-DF2": [-1.45, 0.0, 3.7, 3.6, 3.6], "r²SCAN+rVV10": [-1.83, 0.0, 3.7, 3.6, 3.6], "optB88-vdW": [-1.45, 0.0, 3.7, 3.6, 3.6], "RPBE": [0.58, 0.58, -7.1, -5.9, -5.1]}, {"step": "Ru(EtCp)2* → Ru(cyclo[C(CHCH3)CHCHCHCH])(EtCp)* + H*", "rev-vdW-DF2": [-2.03, 0.39, 10.0, 10.5, 10.9], "r²SCAN+rVV10": [-2.22, 0.37, 10.3, 10.8, 11.1], "optB88-vdW": [-1.85, 0.52, 8.6, 9.4, 10.0], "RPBE": [-0.9, 0.7, 6.8, 7.9, 8.7], "bonds_at_the_saddle": "C–H 1.45 Å", "log10_prefactor": 14.0}, {"step": "Ru(cyclo[C(CHCH3)CHCHCHCH])(EtCp)* → Ru(EtCp)* + cyclo[C(CHCH3)CHCHCHCH]*", "rev-vdW-DF2": [-0.86, 0.1, 12.1, 12.3, 12.5], "r²SCAN+rVV10": [-0.89, 0.13, 11.8, 12.1, 12.3], "optB88-vdW": [-0.93, 0.07, 12.5, 12.7, 12.8], "RPBE": [-1.11, 0.18, 11.3, 11.6, 11.9], "bonds_at_the_saddle": "Ru–C 2.59 Å", "log10_prefactor": 13.2}, {"step": "Ru(EtCp)* → Ru(cyclo[C(CHCH3)CHCHCHCH])* + H*", "rev-vdW-DF2": [-0.16, 0.72, 6.3, 7.3, 8.1], "r²SCAN+rVV10": [-0.23, 0.71, 6.4, 7.4, 8.2], "optB88-vdW": [0.09, 0.83, 5.1, 6.3, 7.2], "RPBE": [0.87, 1.09, 2.3, 4.0, 5.3], "bonds_at_the_saddle": "C–H 1.62 Å", "log10_prefactor": 13.6}, {"step": "Ru(cyclo[C(CHCH3)CHCHCHCH])* → Ru* + cyclo[C(CHCH3)CHCHCHCH]*", "rev-vdW-DF2": [-0.47, 0.45, 7.8, 8.7, 9.4], "r²SCAN+rVV10": [-0.49, 0.44, 8.0, 8.9, 9.5], "optB88-vdW": [-0.51, 0.43, 8.1, 8.9, 9.6], "RPBE": [-0.56, 0.45, 7.9, 8.8, 9.4], "bonds_at_the_saddle": "Ru–C 2.54 Å", "log10_prefactor": 12.7}, {"step": "cyclo[C(CHCH3)CHCHCHCH]* → cyclo[C(CHCH2)CHCHCHCH]* + H*", "times": "2", "rev-vdW-DF2": [-0.41, 0.56, 8.0, 8.8, 9.4], "r²SCAN+rVV10": [-0.52, 0.54, 8.2, 9.0, 9.6], "optB88-vdW": [-0.26, 0.66, 6.9, 7.9, 8.7], "RPBE": [-0.18, 0.69, 6.5, 7.6, 8.4], "bonds_at_the_saddle": "C–H 1.38 Å", "log10_prefactor": 13.7}, {"step": "cyclo[C(CHCH2)CHCHCHCH]* → cyclo[C(CHCH)CHCHCHCH]* + H*", "times": "2", "rev-vdW-DF2": [-0.18, 0.42, 9.8, 10.3, 10.7], "r²SCAN+rVV10": [-0.22, 0.42, 9.8, 10.4, 10.8], "optB88-vdW": [-0.1, 0.49, 9.0, 9.7, 10.2], "RPBE": [-0.09, 0.5, 8.9, 9.6, 10.1], "bonds_at_the_saddle": "C–H 1.59 Å", "log10_prefactor": 14.0}, {"step": "cyclo[C(CHCH)CHCHCHCH]* → cyclo[C(CHC)CHCHCHCH]* + H*", "times": "2", "rev-vdW-DF2": [-0.24, 0.36, 10.5, 11.0, 11.4], "r²SCAN+rVV10": [-0.29, 0.35, 10.5, 11.0, 11.4], "optB88-vdW": [-0.18, 0.4, 10.0, 10.6, 11.0], "RPBE": [-0.21, 0.38, 10.2, 10.8, 11.2], "bonds_at_the_saddle": "C–H 1.61 Å", "log10_prefactor": 14.1}, {"step": "cyclo[C(CHC)CHCHCHCH]* → CHCHCHC(CH)CHC*", "times": "2", "rev-vdW-DF2": [0.29, 0.95, 3.1, 4.8, 6.0], "r²SCAN+rVV10": [0.22, 1.0, 2.5, 4.3, 5.5], "optB88-vdW": [0.44, 1.01, 2.5, 4.2, 5.5], "RPBE": [0.43, 1.0, 2.5, 4.3, 5.5], "bonds_at_the_saddle": "C–C 1.99 Å", "log10_prefactor": 13.1}, {"step": "CHCHCHC(CH)CHC* → CCHCHC(CH)CHC* + H*", "times": "2", "rev-vdW-DF2": [-0.34, 0.25, 11.5, 11.8, 12.1], "r²SCAN+rVV10": [-0.38, 0.25, 11.5, 11.8, 12.1], "optB88-vdW": [-0.31, 0.27, 11.2, 11.6, 11.9], "RPBE": [-0.33, 0.25, 11.4, 11.8, 12.0], "bonds_at_the_saddle": "C–H 1.60 Å", "log10_prefactor": 14.0}, {"step": "CCHCHC(CH)CHC* → CCHCHC(C)CHC* + H*", "times": "2", "rev-vdW-DF2": [-0.23, 0.34, 10.6, 11.2, 11.6], "r²SCAN+rVV10": [-0.27, 0.39, 10.1, 10.7, 11.2], "optB88-vdW": [-0.18, 0.29, 11.2, 11.6, 12.0], "RPBE": [-0.19, 0.18, 12.4, 12.6, 12.8], "bonds_at_the_saddle": "C–H 1.61 Å", "log10_prefactor": 14.2}, {"step": "CCHCHC(C)CHC* → CCHCHCCHC* + C*", "times": "2", "rev-vdW-DF2": [-0.17, 0.99, 3.0, 4.8, 6.1], "r²SCAN+rVV10": [-0.28, 1.05, 2.4, 4.3, 5.7], "optB88-vdW": [-0.17, 0.9, 4.0, 5.6, 6.8], "RPBE": [-0.19, 0.83, 4.7, 6.3, 7.3], "bonds_at_the_saddle": "C–C 2.16 Å", "log10_prefactor": 13.5}, {"step": "CCHCHCCHC* → CCHCHC* + CHC*", "times": "2", "rev-vdW-DF2": [-0.03, 1.11, 2.3, 4.3, 5.7], "r²SCAN+rVV10": [-0.11, 1.12, 2.2, 4.2, 5.6], "optB88-vdW": [0.01, 1.16, 1.7, 3.8, 5.3], "RPBE": [-0.05, 1.13, 2.1, 4.1, 5.6], "bonds_at_the_saddle": "C–C 1.89 Å", "log10_prefactor": 14.0}, {"step": "CHC* + C* → CCHC*", "times": "2", "rev-vdW-DF2": [0.33, 1.23, 0.0, 2.3, 3.9], "r²SCAN+rVV10": [0.47, 1.34, -1.1, 1.4, 3.1], "optB88-vdW": [0.3, 1.25, -0.1, 2.2, 3.8], "RPBE": [0.27, 1.23, 0.1, 2.3, 3.9], "bonds_at_the_saddle": "C–C 1.90 Å", "log10_prefactor": 13.1}, {"step": "2 H* → H2*, with no saddle by assumption", "times": "6", "note": "Many starts of H2* fell apart as they relaxed on the learned potential PET-MAD, so the simulation lets it split and rejoin with no saddle, beside any path that has one. DFT didn't test that.", "reaction_energy_eV": {"rev-vdW-DF2": 0.71, "r²SCAN+rVV10": 0.77, "optB88-vdW": 0.67, "RPBE": 0.66}}, {"step": "H2* → H2(g)", "times": "6", "rev-vdW-DF2": [0.52, 0.52, 9.1, 9.9, 10.5], "r²SCAN+rVV10": [0.69, 0.69, 7.3, 8.5, 9.3], "optB88-vdW": [0.44, 0.44, 9.9, 10.6, 11.1], "RPBE": [0.28, 0.28, 11.6, 12.0, 12.3], "log10_prefactor": 14.5}, {"step": "Ru* → Ru(s)", "reaction_energy_eV": {"rev-vdW-DF2": -1.34, "r²SCAN+rVV10": -1.37, "optB88-vdW": -1.26, "RPBE": -1.24}}]}, {"dose": "NH3", "sum": "2 CCHCHC* + 2 CCHC* + 14 NH3(g) → 14 HCN(g) + 17 H2(g)", "steps": [{"step": "CCHCHC* → CHCHC* + C*", "times": "2", "rev-vdW-DF2": [0.28, 1.3, -0.4, 1.9, 3.6], "r²SCAN+rVV10": [0.14, 1.3, -0.4, 2.0, 3.6], "optB88-vdW": [0.3, 1.33, -0.7, 1.7, 3.4], "RPBE": [0.34, 1.35, -1.0, 1.5, 3.2], "bonds_at_the_saddle": "C–C 2.00 Å", "log10_prefactor": 13.4}, {"step": "CHCHC* → CCHC* + H*", "times": "2", "rev-vdW-DF2": [0.09, 0.65, 7.6, 8.6, 9.3], "r²SCAN+rVV10": [0.06, 0.66, 7.5, 8.5, 9.2], "optB88-vdW": [0.17, 0.73, 6.7, 7.9, 8.7], "RPBE": [0.14, 0.7, 7.0, 8.1, 8.9], "bonds_at_the_saddle": "C–H 1.67 Å", "log10_prefactor": 14.3}, {"step": "CCHC* → CHC* + C*", "times": "4", "rev-vdW-DF2": [-0.33, 0.91, 4.3, 5.9, 7.1], "r²SCAN+rVV10": [-0.47, 0.86, 4.7, 6.3, 7.4], "optB88-vdW": [-0.3, 0.95, 3.9, 5.6, 6.8], "RPBE": [-0.27, 0.96, 3.7, 5.5, 6.7], "bonds_at_the_saddle": "C–C 1.90 Å", "log10_prefactor": 13.9}, {"step": "NH3(g) → NH3*", "times": "14", "rev-vdW-DF2": [-1.19, 0.0, 5.3, 5.2, 5.2], "r²SCAN+rVV10": [-1.3, 0.0, 5.3, 5.2, 5.2], "optB88-vdW": [-1.17, 0.0, 5.3, 5.2, 5.2], "RPBE": [-0.64, 0.0, 5.3, 5.2, 5.2]}, {"step": "CHC* → CH* + C*", "times": "4", "rev-vdW-DF2": [-0.3, 1.04, 2.1, 3.9, 5.3], "r²SCAN+rVV10": [-0.41, 1.07, 1.8, 3.7, 5.1], "optB88-vdW": [-0.32, 1.03, 2.2, 4.0, 5.4], "RPBE": [-0.26, 1.05, 2.0, 3.9, 5.2], "bonds_at_the_saddle": "C–C 2.12 Å", "log10_prefactor": 13.1}, {"step": "NH3* → NH2* + H*", "times": "14", "rev-vdW-DF2": [-0.18, 1.21, 1.0, 3.0, 4.4], "r²SCAN+rVV10": [-0.24, 1.24, 0.7, 2.8, 4.2], "optB88-vdW": [-0.12, 1.27, 0.4, 2.5, 3.9], "RPBE": [-0.01, 1.36, -0.6, 1.7, 3.2], "bonds_at_the_saddle": "N–H 1.42 Å", "log10_prefactor": 13.7}, {"step": "NH2* → NH* + H*", "times": "14", "rev-vdW-DF2": [-0.68, 0.69, 7.2, 8.2, 9.0], "r²SCAN+rVV10": [-0.77, 0.69, 7.2, 8.2, 9.0], "optB88-vdW": [-0.62, 0.75, 6.6, 7.7, 8.5], "RPBE": [-0.55, 0.79, 6.1, 7.3, 8.2], "bonds_at_the_saddle": "N–H 1.36 Å", "log10_prefactor": 14.3}, {"step": "CH* → C* + H*", "times": "4", "rev-vdW-DF2": [0.05, 0.84, 5.2, 6.6, 7.6], "r²SCAN+rVV10": [-0.04, 0.82, 5.4, 6.8, 7.8], "optB88-vdW": [0.11, 0.9, 4.6, 6.1, 7.2], "RPBE": [0.12, 0.9, 4.7, 6.2, 7.2], "bonds_at_the_saddle": "C–H 1.62 Å", "log10_prefactor": 14.1}, {"step": "NH* → H* + N*", "times": "14", "rev-vdW-DF2": [-0.18, 1.07, 3.3, 5.1, 6.3], "r²SCAN+rVV10": [-0.25, 1.1, 3.0, 4.8, 6.1], "optB88-vdW": [-0.13, 1.12, 2.9, 4.7, 6.0], "RPBE": [-0.15, 1.09, 3.2, 5.0, 6.2], "bonds_at_the_saddle": "N–H 1.44 Å", "log10_prefactor": 14.5}, {"step": "C* + N* → CN*", "times": "14", "rev-vdW-DF2": [0.95, 2.32, -10.8, -6.6, -3.6], "r²SCAN+rVV10": [1.06, 2.52, -13.0, -8.4, -5.1], "optB88-vdW": [0.9, 2.32, -10.9, -6.6, -3.6], "RPBE": [0.79, 2.24, -10.0, -5.8, -2.9], "bonds_at_the_saddle": "C–N 1.90 Å", "log10_prefactor": 13.8}, {"step": "CN* + H* → HCN*", "times": "14", "rev-vdW-DF2": [0.1, 0.85, 4.3, 5.9, 7.0], "r²SCAN+rVV10": [0.2, 0.9, 3.7, 5.4, 6.6], "optB88-vdW": [0.11, 0.86, 4.2, 5.8, 6.9], "RPBE": [0.16, 0.84, 4.4, 6.0, 7.1], "bonds_at_the_saddle": "C–H 1.47 Å", "log10_prefactor": 13.4}, {"step": "HCN* → HCN(g)", "times": "14", "rev-vdW-DF2": [2.05, 2.05, -4.6, -0.9, 1.7], "r²SCAN+rVV10": [2.3, 2.3, -7.3, -3.1, -0.2], "optB88-vdW": [1.86, 1.86, -2.7, 0.7, 3.1], "RPBE": [1.21, 1.21, 4.3, 6.4, 8.0], "log10_prefactor": 17.1}, {"step": "2 H* → H2*, with no saddle by assumption", "times": "17", "values": "as above"}, {"step": "H2* → H2(g)", "times": "17", "values": "as above"}]}]}, "competing_reactions": {"fastest_steps_of_each_reactant_and_ligand": {"Ru(EtCp)2*": [{"step": "Ru(EtCp)2* → Ru(cyclo[C(CHCH3)CHCHCHCH])(EtCp)* + H*", "values": "as above"}, {"step": "Ru(EtCp)2* → Ru(EtCp)2(g)", "rev-vdW-DF2": [1.45, 1.45, 2.1, 4.8, 6.7], "r²SCAN+rVV10": [1.83, 1.83, -1.9, 1.5, 3.8], "optB88-vdW": [1.45, 1.45, 2.1, 4.8, 6.6], "RPBE": [-0.58, 0.0, 13.0, 13.1, 13.1], "log10_prefactor": 17.6}, {"step": "Ru(EtCp)2* → Ru(EtCp)* + (EtCp)*", "rev-vdW-DF2": [-2.26, 1.25, 0.6, 2.7, 4.2], "r²SCAN+rVV10": [-2.43, 1.25, 0.6, 2.8, 4.3], "optB88-vdW": [-2.22, 1.31, 0.0, 2.2, 3.8], "RPBE": [-1.53, 1.61, -3.2, -0.4, 1.6], "bonds_at_the_saddle": "Ru–C 2.23 Å", "log10_prefactor": 13.7}], "NH3*": [{"step": "NH3* → NH3(g)", "rev-vdW-DF2": [1.19, 1.19, 3.7, 5.6, 7.0], "r²SCAN+rVV10": [1.3, 1.3, 2.4, 4.6, 6.1], "optB88-vdW": [1.17, 1.17, 3.9, 5.8, 7.2], "RPBE": [0.64, 0.64, 9.5, 10.4, 11.1], "log10_prefactor": 16.1}, {"step": "NH3* → NH2* + H*", "values": "as above"}, {"step": "NH3* + N* → NH2* + NH*", "rev-vdW-DF2": [0.0, 1.21, 0.8, 2.8, 4.2], "r²SCAN+rVV10": [0.01, 1.29, 0.1, 2.2, 3.6], "optB88-vdW": [0.01, 1.22, 0.8, 2.8, 4.2], "RPBE": [0.14, 1.29, 0.0, 2.1, 3.6], "bonds_at_the_saddle": "N–H 1.17 Å, N–H 1.58 Å", "log10_prefactor": 13.5}], "(EtCp)*": [{"step": "(EtCp)* → cyclo[C(CHCH3)CHCHCHCH]* + H*", "rev-vdW-DF2": [-0.63, 0.17, 12.1, 12.3, 12.4], "r²SCAN+rVV10": [-0.68, 0.17, 12.1, 12.2, 12.4], "optB88-vdW": [-0.57, 0.24, 11.4, 11.7, 11.9], "RPBE": [-0.48, 0.24, 11.3, 11.6, 11.8], "bonds_at_the_saddle": "C–H 1.46 Å", "log10_prefactor": 13.7}]}, "the_precursor_alone": {"about": "One dose and purge of the precursor on the clean face at 400 °C, in rev-vdW-DF2's simulation.", "gases_given_off_less_taken_up_per_nm2": {"H2(g)": 7.3, "Ru(EtCp)2(g)": -1.3}, "left_on_each_nm2": {"CCHCHC*": 2.7, "CCHCHC(C)CHC*": 0.63, "CCHC*": 0.59, "CCHCHCCHC*": 0.1}, "one_of_its_routes": "Ru(EtCp)2(g) → Ru(s) + 2 CCHCHC(C)CHC* + 6 H2(g)", "steps": [{"step": "Ru(EtCp)2(g) → Ru(EtCp)2*", "values": "as above"}, {"step": "Ru(EtCp)2* → Ru(cyclo[C(CHCH3)CHCHCHCH])(EtCp)* + H*", "values": "as above"}, {"step": "Ru(cyclo[C(CHCH3)CHCHCHCH])(EtCp)* → Ru(EtCp)* + cyclo[C(CHCH3)CHCHCHCH]*", "values": "as above"}, {"step": "Ru(EtCp)* → Ru(cyclo[C(CHCH3)CHCHCHCH])* + H*", "values": "as above"}, {"step": "Ru(cyclo[C(CHCH3)CHCHCHCH])* → Ru* + cyclo[C(CHCH3)CHCHCHCH]*", "values": "as above"}, {"step": "cyclo[C(CHCH3)CHCHCHCH]* → cyclo[C(CHCH2)CHCHCHCH]* + H*", "times": "2", "values": "as above"}, {"step": "cyclo[C(CHCH2)CHCHCHCH]* → cyclo[C(CHCH)CHCHCHCH]* + H*", "times": "2", "values": "as above"}, {"step": "cyclo[C(CHCH)CHCHCHCH]* → cyclo[C(CHC)CHCHCHCH]* + H*", "times": "2", "values": "as above"}, {"step": "cyclo[C(CHC)CHCHCHCH]* → CHCHCHC(CH)CHC*", "times": "2", "values": "as above"}, {"step": "CHCHCHC(CH)CHC* → CCHCHC(CH)CHC* + H*", "times": "2", "values": "as above"}, {"step": "CCHCHC(CH)CHC* → CCHCHC(C)CHC* + H*", "times": "2", "values": "as above"}, {"step": "2 H* → H2*, with no saddle by assumption", "times": "6", "values": "as above"}, {"step": "H2* → H2(g)", "times": "6", "values": "as above"}, {"step": "Ru* → Ru(s)", "values": "as above"}]}, "by_thermodynamics": {"about": "Each reactant's most favourable overall reaction by itself or with the film, whatever its rate, among the calculated solids and this network's gases, by rev-vdW-DF2's free energy at 300 °C.", "Ru(EtCp)2": {"reaction": "Ru(EtCp)2(g) → Ru(s) + 19/2 C(s) + 9/2 CH4(g)", "electronic energy, and free energy at 200, 300 and 400 °C with each gas at 1 bar, in eV": {"rev-vdW-DF2": [-4.77, -7.06, -7.48, -7.89], "r²SCAN+rVV10": [-4.83, -7.13, -7.55, -7.95], "optB88-vdW": [-4.96, -7.26, -7.68, -8.08], "RPBE": [-3.83, -6.12, -6.54, -6.95]}, "agreement": "The functionals agree on the sign at 300 °C, where they differ by up to 1.14 eV, or 16% of its mean size."}, "NH3": {"reaction": "NH3(g) → 3/2 H2(g) + 1/2 N2(g)", "electronic energy, and free energy at 200, 300 and 400 °C with each gas at 1 bar, in eV": {"rev-vdW-DF2": [0.84, -0.01, -0.12, -0.24], "r²SCAN+rVV10": [0.99, 0.14, 0.03, -0.09], "optB88-vdW": [0.77, -0.08, -0.19, -0.31], "RPBE": [0.8, -0.05, -0.16, -0.28]}, "agreement": "The functionals disagree on the sign at 300 °C, where they differ by up to 0.22 eV, or 176% of its mean size."}}, "decomposition_in_the_gas": {"method": "Single points in Gaussian bases in our DFT code, on PBE0-D3(BJ) structures, for the single steps that a search with the learned potential OrbMol-v2 found likeliest. Saddles have transition-state theory's rates, and bonds that break without one a ceiling, from rejoining at every collision. The rates are for 10 Pa of the vapour in 100 Pa of N2, and are forward ones alone, so less is lost where the products rejoin. Surfaces, chains and routes of several steps aren't counted, and can be far faster. Against 5 measured rates of silanes' and aluminium alkyls' eliminations at high pressure, the rates were off by a mean factor of 18.1 in ωB97M-V, 19.8 in PBE0-D3(BJ) and 86.0 in r²SCAN-D4. As free-energy barriers, in ωB97M-V, 8 differences between them of over 0.2 eV (0.68 on average) were 29% off, and 100% had the right sign. So ωB97M-V missed our pass mark (tenfold, with differences under 50% off and 85% right in sign). No transition metal's rate was checked, nor the slowing at low pressure. These rates aren't in the simulation.", "Ru(EtCp)2": {"fastest_at_400_°C": "Ru(EtCp)2 → Ru(cyclo[C(CH2)CHCHCHCH])(EtCp) + CH3", "log10 of a ceiling on the calculated channels' forward rate per second at 200, 300 and 400 °C": {"ωB97M-V": [-18.3, -11.7, -7.0], "PBE0-D3(BJ)": [-16.8, -10.4, -5.9], "r²SCAN-D4": [-13.3, -7.5, -3.5], "ωB97M(2)": [-18.6, -11.9, -7.2], "CCSD(T)": [-17.8, -11.2, -6.6]}}, "NH3": {"fastest_at_400_°C": "NH3 → NH2 + H", "log10 of a ceiling on the calculated channels' forward rate per second at 200, 300 and 400 °C": {"ωB97M-V": [-38.2, -29.6, -23.6], "PBE0-D3(BJ)": [-36.8, -28.6, -22.7], "r²SCAN-D4": [-36.3, -28.1, -22.3], "ωB97M(2)": [-38.4, -29.8, -23.8], "CCSD(T)": [-37.9, -29.4, -23.5]}}}}, "simulated_growth": {"about": "Simulated every 25 °C. Growth is the metal's atoms a nm² in the last cycle, and counts from 0.15. It's unlimited, as in chemical vapour deposition, if it's over 30 or if a dose of the precursor by itself still deposits over a quarter as much after 200 to 1,900 s of it, on the shared steps, which lack any traps or routes that this cycle's add. That deposit may then still be changing, by tenfold or more. What one reactant deposits otherwise is named at about that share, and etching is a net loss of the metal. Such rates assume an endless supply of gas. Self-limited growth needn't be saturated, since the cycle may clear the residues that stop a reactant by itself. A window is where growth is self-limited, the metal's share of the deposit is within 9 at.% of the film's, the precursor doesn't go on depositing with its residues, and no foreign solid is named. One is named only if it's favoured at the end of every dose (in unlimited growth, of the precursor's), among the elements and the incomplete set of compounds, nearly all binary, that were calculated. The face also has to hold over one atom a nm² of each of its foreign elements, even if only in whole ligands, so a solid may be favoured within a window too. Of several, the one that gains most for each of its atoms is named, though another may be more stable. Wherever growth passed those tests as self-limited, up to five cycles were also run with the precursor's dose 100 times as long, and likewise with that of any co-reactant with Al or Zn. The precursor's part of a deposit is its metal, and that co-reactant's is all the rest. Unless that part was then under 4.5 atoms a nm², or under 7.5 times the usual growth, whole runs followed with the dose 10 and 100 times as long, and one that swings gives its mean. A rise from one length to the next is steep if each usual dose's length adds over 0.15 atoms a nm², and over a quarter of the usual growth. Growth doesn't count as self-limited where that part passes 45 atoms a nm² (80 for the precursor on a metal, with a co-reactant of Si or B, or with one of Al or Zn where the precursor alone deposits under 0.15) with or after a steep rise, even if it then levels off. Where the hundredfold dose gave under 45, but over 13.5 and over 22.5 times the usual growth, a dose 1,000 times as long was run too, which counts only if its own rise is steep. All those runs start from the clean face, which a longer dose can poison sooner, so a rise can be missed. The amounts are given up to 400 °C, and not for the further runs. All four functionals put every checked deposition from a halide, a carbonyl or RuO4 too far uphill, by about half of its enthalpy's mean size, so a lack of growth, or etching, may be false even where they agree.", "doubt": "The precursor's carbon has no sink in the model's main runs, so any that stays shuts the face, and limits the growth by assumption. A lack of deposition by the precursor alone, or a window's upper end, is therefore no sign that it's stable. In the other limit, if its carbon can also become graphite with no barrier, which may be too easy, the precursor alone first goes on depositing at 250 °C in rev-vdW-DF2. Only bare C atoms and chains become graphite, so any other fragments can jam the face, and delay that by over 100 K.", "rev-vdW-DF2": {"outcomes": {"50 to 350 °C": "no growth of Ru, with solid C favoured", "375 to 400 °C": "self-limited growth, with solid C favoured", "425 to 650 °C": "self-limited growth"}, "°C": [100, 150, 200, 250, 300, 350, 400], "Ru in a cycle": [0, 0, 0, 0, 0, 0.0081, 1.3], "Ru from the precursor alone, with no sink for its carbon": [0, 0, 0, 0, 0, 0, 0], "Ru from the precursor alone, if its residues can form solids, and its carbon graphite, with no barrier": [0, 0, 0, 1.8, 3.1, 43, 700], "C left in broken ligands by its first dose": [18, 18, 18, 18, 18, 18, 18], "at_350_°C_where_the_cycles_give_no_growth": {"left_on_each_nm2": {"N*": 7.4, "CCHCHC*": 3.1, "CCHCHC(C)CHC*": 0.58, "CCHC*": 0.26}, "most_limiting_step": "C* + N* → CN*, in the dose and purge of NH3. Its barrier on the bare face is 2.32 eV. Made ten times faster both ways, it raises the growth a few cycles later from 0.0081 to 0.44, the most of 20 tried that pile up no residue. Over the last 20 of 200 more cycles the mean growth is 0.44 with that haste, and 0.0081 without."}}, "r²SCAN+rVV10": {"outcomes": {"50 to 400 °C": "no growth of Ru, with solid C favoured", "425 to 450 °C": "self-limited growth, with solid C favoured", "475 to 650 °C": "self-limited growth"}, "°C": [100, 150, 200, 250, 300, 350, 400], "Ru in a cycle": [0, 0, 0, 0, 0, 0, 0.016], "Ru from the precursor alone, with no sink for its carbon": [0, 0, 0, 0, 0, 0, 0], "Ru from the precursor alone, if its residues can form solids, and its carbon graphite, with no barrier": [0, 0, 0, 1.6, 1.9, 4.8, 87], "C left in broken ligands by its first dose": [20, 19, 19, 19, 18, 18, 18], "at_400_°C_where_the_cycles_give_no_growth": {"left_on_each_nm2": {"N*": 7.4, "CCHCHC*": 3.3, "CCHC*": 0.53, "CCHCHC(C)CHC*": 0.32}, "most_limiting_step": "C* + N* → CN*, in the dose and purge of NH3. Its barrier on the bare face is 2.52 eV. Made ten times faster both ways, it raises the growth a few cycles later from 0.016 to 0.47, the most of 20 tried that pile up no residue. Over the last 20 of 200 more cycles the mean growth is 0.47 with that haste, and 0.016 without."}}, "optB88-vdW": {"outcomes": {"50 to 325 °C": "no growth of Ru, with solid C favoured", "350 to 375 °C": "self-limited growth, with solid C favoured", "400 to 650 °C": "self-limited growth"}, "°C": [100, 150, 200, 250, 300, 350, 400], "Ru in a cycle": [0, 0, 0, 0, 0.0096, 0.21, 1.1], "Ru from the precursor alone, with no sink for its carbon": [0, 0, 0, 0, 0, 0, 0], "Ru from the precursor alone, if its residues can form solids, and its carbon graphite, with no barrier": [0, 0, 0, 1.9, 3.5, 43, 640], "C left in broken ligands by its first dose": [18, 18, 18, 18, 17, 17, 15], "at_325_°C_where_the_cycles_give_no_growth": {"left_on_each_nm2": {"N*": 6.6, "CCHCHC*": 3.3, "C*": 0.27, "CCHC*": 0.25}, "most_limiting_step": "C* + N* → CN*, in the dose and purge of NH3. Its barrier on the bare face is 2.32 eV. Made ten times faster both ways, it raises the growth a few cycles later from 0.062 to 0.25, the most of 18 tried that pile up no residue. Over the last 20 of 200 more cycles the mean growth is 0.25 with that haste, and 0.062 without."}}, "RPBE": {"outcomes": {"50 to 650 °C": "no growth of Ru"}, "°C": [100, 150, 200, 250, 300, 350, 400], "Ru in a cycle": [0, 0, 0, 0, 0, 0, 0], "Ru from the precursor alone, with no sink for its carbon": [0, 0, 0, 0, 0, 0, 0], "Ru from the precursor alone, if its residues can form solids, and its carbon graphite, with no barrier": [0, 0, 0, 0, 0, 0, 0], "C left in broken ligands by its first dose": [0, 0, 0, 0, 0, 0, 0], "at_400_°C_where_the_cycles_give_no_growth": {"left_on_each_nm2": {"N*": 4.1}}}, "rev-vdW-DF2, if every adsorbate crowds every other": {"50 to 375 °C": "no growth of Ru, with solid C favoured", "400 to 425 °C": "no growth of Ru", "450 to 475 °C": "no growth of Ru, with solid C favoured", "500 to 650 °C": "self-limited growth"}}, "one_simulated_cycle": {"about": "Cycle 20 of rev-vdW-DF2's simulation at 400 °C, on each nm². Only the largest amounts are given.", "doses": [{"dose": "Ru(EtCp)2", "gases_given_off_less_taken_up": {"H2(g)": 5.2, "HCN(g)": 4.6, "Ru(EtCp)2(g)": -1.3}, "left_after_its_purge": {"N*": 5.1, "CCHCHC*": 2.7, "CCHC*": 0.82, "CCHCHC(C)CHC*": 0.44, "C*": 0.12, "CCHCHCCHC*": 0.084}}, {"dose": "NH3", "gases_given_off_less_taken_up": {"H2(g)": 24, "NH3(g)": -18, "HCN(g)": 13, "N2(g)": 0.056}, "left_after_its_purge": {"N*": 6.0, "CN*": 3.8, "C*": 0.14}}]}, "simulated_window_up_to_400_°C": {"rev-vdW-DF2": "none", "r²SCAN+rVV10": "none", "optB88-vdW": "400 °C", "RPBE": "none", "agreement": "The functionals disagree on whether there is one.", "rev-vdW-DF2, if every adsorbate crowds every other": "none", "what the precursor's own deposition leaves of each window if its carbon can also become graphite with no barrier": {"optB88-vdW": "none"}, "self-limited growth, without the window's other conditions": {"rev-vdW-DF2": "375 to 400 °C", "r²SCAN+rVV10": "none", "optB88-vdW": "350 to 400 °C", "RPBE": "none"}}}